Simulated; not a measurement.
{"material": "NiAl(110) on Ta-ended TaN(0001) (tungsten carbide structure)", "family": "metal films on conducting carbides and nitrides", "design": {"metal": "NiAl(110)", "substrate": "theta-TaN(0001):Ta"}, "interface": "NiAl(110) on Ta-ended TaN(0001) (tungsten carbide structure)", "metal_structure": "caesium chloride", "model": "A clean film on a clean face, at 0 K. It is strained to a common cell with at least six of its atoms to a layer, and never to a smaller one or a multiple of that, even where the two lattices match, so it usually meets the face at many different sites. The work of adhesion is the work to part them, or twice the metal's surface energy if that is less. The contact angle follows from it by the Young–Dupré equation.", "method": "r²SCAN+rVV10 with PAW at 450 eV, in the DFT code. The learned potential PET-MAD searched for the face's reconstruction and the film's placing, and DFT relaxed the lowest that it found, with the ceramic's lower half held and the film's outer layers rigid. There is no dipole correction. Each material's crystal and surface energy, and an insulator's band edges, were calculated once beforehand, and aren't among this design's timed runs.", "check_against_measurements": {"summary": "The work of adhesion was compared with published wetting, mostly read at second hand (Samsonov 1980, Xiao 1996, Nicholas 1998, Frage 2002, and others). Nearly all is of liquid drops, whose works were divided by 0.78, the median ratio of the liquids' measured tensions to the calculated surface energies. Only six pairs on these crystals were scored, too few for a verdict. Changes between Ag, Cu, Co and Ni on TiN were 0.89 J/m² off, against 1.68 for predicting none. The one change of substrate was 2.7 J/m² off, against a single doubtful angle for Co on ZrN, so the least change is supported only for a change of metal. On TiN and TiC, Ag, Cu, Co and Sn came out 0.5 to 1.2 J/m² too high. Pairs that reacted in the laboratory or were disputed were left out, though some are allowed here, such as Co on TiC. The angle was not scored, and the height is unchecked. Those six are all on the rock salt structure. Two that were found later, Cu on Mo₂C and Ag on Ti₂SnC, were missed by 0.1 and 0.2 J/m². The second was calculated to wet fully, so its value is just twice silver's surface energy. The other structures are unchecked, as are films of Sb, Bi and compounds.", "properties": {"work of adhesion": {"bar": "missed, with an error in a change of 1.30 J/m² where at most 0.45 was allowed, on 4 independent changes where 8 were needed", "least_change_taken_as_resolved": "1.5 J/m²"}}}, "warnings": ["This face's ending names its highest atoms, or an ionic crystal's highest cation, which needn't make up its whole outer plane.", "The film is perfectly ordered, and none of its elements is let gather at a face. Its contact angle is only formal."], "work_of_adhesion_J_per_m2": 4.0, "work_to_part_J_per_m2": 4.67, "work_to_part_before_sides_relax_J_per_m2": 5.23, "work_to_part_by_PET_MAD_J_per_m2": 4.89, "given_back_as_sides_relax_J_per_m2": {"film": 0.53, "ceramic": 0.04}, "contact_angle_degrees": 0, "metal_surface_energy_J_per_m2": 2.0, "ceramic_surface_energy_mean_of_both_faces_J_per_m2": 4.51, "first_layer_above_highest_ceramic_atom_angstrom": 2.26, "first_layer_to_nearest_ceramic_atom": {"Al–Ta": {"least_angstrom": 2.6, "mean_angstrom": 2.69, "film_atoms": 7, "film_atoms_near_the_least": 7, "near_means_within_angstrom": 0.35}, "Al–N": {"least_angstrom": 3.78, "mean_angstrom": 3.97, "film_atoms": 7, "film_atoms_near_the_least": 6, "near_means_within_angstrom": 0.35}, "Ni–Ta": {"least_angstrom": 2.46, "mean_angstrom": 2.56, "film_atoms": 7, "film_atoms_near_the_least": 7, "near_means_within_angstrom": 0.35}, "Ni–N": {"least_angstrom": 3.62, "mean_angstrom": 3.79, "film_atoms": 7, "film_atoms_near_the_least": 7, "near_means_within_angstrom": 0.35}}, "in_the_top_angstrom_of_a_cell_of_the_bare_face": "1 Ta", "area_angstrom2": 81.8, "film_principal_strains": [0.0387, -0.0259], "angle_as_laid_between_film_shortest_in_plane_bond_and_face_shortest_repeat_degrees": 17.5, "k_mesh": [5, 2, 1], "crystals": ["TaN is indexed in P-6m2, with a = 2.930 Å, c = 2.880 Å, as DFT relaxed it. It started from the Crystallography Open Database's entry 1538016, which PET-MAD relaxed first.", "NiAl is indexed in Pm-3m, with a = 2.857 Å, as DFT relaxed it. It started from the Crystallography Open Database's entry 9008802, which PET-MAD relaxed first."], "structure_relaxed_by_PET_MAD": {"cell_angstrom": [[4.395, -2.537, 0.0], [5.86, 15.224, 0.0], [0.0, 0.0, 26.271]], "elements": ["Ta", "Ta", "Ta", "Ta", "Ta", "Ta", "Ta", "Ta", "Ta", "Ta", "Ta", "N", "N", "N", "N", "N", "N", "N", "N", "N", "N", "N", "Ta", "Ta", "Ta", "Ta", "Ta", "Ta", "Ta", "Ta", "Ta", "Ta", "Ta", "N", "N", "N", "N", "N", "N", "N", "N", "N", "N", "N", "Ta", "Ta", "Ta", "Ta", "Ta", "Ta", "Ta", "Ta", "Ta", "Ta", "Ta", "N", "N", "N", "N", "N", "N", "N", "N", "N", "N", "N", "Al", "Al", "Al", "Al", "Al", "Al", "Al", "Ni", "Ni", "Ni", "Ni", "Ni", "Ni", "Ni", "Al", "Al", "Al", "Al", "Al", "Al", "Al", "Ni", "Ni", "Ni", "Ni", "Ni", "Ni", "Ni", "Al", "Al", "Al", "Al", "Al", "Al", "Al", "Ni", "Ni", "Ni", "Ni", "Ni", "Ni", "Ni", "Al", "Al", "Al", "Al", "Al", "Al", "Al", "Ni", "Ni", "Ni", "Ni", "Ni", "Ni", "Ni"], "positions_angstrom": [[7.357, 12.613, 12.375], [5.865, 10.193, 12.39], [8.801, 10.096, 12.393], [4.387, 7.624, 12.421], [7.277, 7.64, 12.33], [2.95, 5.059, 12.401], [5.898, 5.098, 12.345], [1.436, 2.56, 12.371], [4.382, 2.563, 12.394], [0.043, -0.03, 12.414], [2.892, -0.012, 12.414], [4.385, 10.986, 10.91], [7.315, 5.932, 10.907], [5.856, 8.473, 10.915], [5.866, 3.384, 10.934], [4.393, 5.917, 10.941], [4.382, 0.858, 10.941], [2.921, 3.384, 10.933], [8.802, 13.526, 10.944], [1.462, 0.849, 10.938], [7.329, 10.99, 10.912], [5.871, 13.518, 10.943], [7.328, 12.686, 9.493], [5.858, 10.151, 9.485], [8.793, 10.149, 9.489], [4.394, 7.615, 9.496], [7.322, 7.616, 9.476], [2.928, 5.076, 9.494], [5.858, 5.074, 9.483], [1.463, 2.538, 9.493], [4.392, 2.54, 9.495], [0.001, -0.002, 9.499], [2.931, -0.0, 9.499], [4.395, 10.995, 8.089], [7.325, 5.92, 8.089], [5.86, 8.458, 8.089], [5.86, 3.383, 8.089], [4.395, 5.92, 8.089], [4.395, 0.846, 8.089], [2.93, 3.383, 8.089], [2.93, -1.692, 8.089], [1.465, 0.846, 8.089], [7.325, 10.995, 8.089], [5.86, 13.532, 8.089], [7.325, 12.686, 6.539], [5.86, 10.149, 6.539], [8.79, 10.149, 6.539], [4.395, 7.612, 6.539], [7.325, 7.612, 6.539], [2.93, 5.074, 6.539], [5.86, 5.074, 6.539], [1.465, 2.537, 6.539], [4.395, 2.537, 6.539], [0.0, -0.0, 6.539], [2.93, -0.0, 6.539], [4.396, 10.995, 5.5], [7.326, 5.921, 5.5], [5.861, 8.458, 5.5], [5.861, 3.384, 5.5], [4.396, 5.921, 5.5], [4.396, 0.846, 5.5], [2.931, 3.384, 5.5], [2.931, -1.691, 5.5], [1.466, 0.846, 5.5], [7.326, 10.995, 5.5], [5.861, 13.533, 5.5], [11.552, 13.991, 14.725], [11.837, 11.429, 14.718], [15.783, 14.423, 14.695], [14.63, 20.272, 15.03], [14.828, 17.499, 14.691], [14.464, 23.112, 14.668], [17.866, 23.628, 14.68], [13.97, 12.874, 14.731], [9.418, 12.581, 14.732], [13.392, 15.547, 14.657], [16.881, 19.01, 14.614], [12.671, 19.01, 14.581], [16.551, 21.528, 14.537], [15.874, 25.117, 14.674], [13.532, 14.287, 16.741], [13.886, 11.442, 16.749], [13.067, 17.23, 16.735], [16.656, 20.461, 16.754], [12.606, 20.146, 16.761], [16.188, 23.392, 16.733], [15.702, 26.354, 16.741], [11.685, 12.706, 16.798], [17.883, 25.081, 16.723], [11.354, 15.551, 16.739], [14.837, 18.812, 16.838], [15.26, 15.953, 16.666], [14.426, 21.794, 16.816], [18.388, 22.122, 16.65], [11.486, 14.147, 18.75], [11.904, 11.247, 18.75], [15.462, 14.51, 18.75], [14.625, 20.309, 18.75], [15.043, 17.409, 18.75], [14.206, 23.209, 18.75], [18.182, 23.571, 18.75], [13.683, 12.878, 18.75], [9.707, 12.516, 18.75], [13.264, 15.778, 18.75], [16.822, 19.04, 18.75], [12.846, 18.678, 18.75], [16.404, 21.94, 18.75], [15.985, 24.84, 18.75], [13.474, 14.328, 20.771], [13.892, 11.428, 20.771], [13.055, 17.228, 20.771], [16.613, 20.49, 20.771], [12.637, 20.128, 20.771], [16.194, 23.39, 20.771], [15.776, 26.29, 20.771], [11.695, 12.697, 20.771], [17.973, 25.021, 20.771], [11.276, 15.597, 20.771], [14.834, 18.859, 20.771], [15.252, 15.959, 20.771], [14.415, 21.759, 20.771], [18.392, 22.121, 20.771]]}, "structure_relaxed_by_DFT": {"cell_angstrom": [[4.395, -2.537, 0.0], [5.86, 15.224, 0.0], [0.0, 0.0, 26.271]], "elements": ["Ta", "Ta", "Ta", "Ta", "Ta", "Ta", "Ta", "Ta", "Ta", "Ta", "Ta", "N", "N", "N", "N", "N", "N", "N", "N", "N", "N", "N", "Ta", "Ta", "Ta", "Ta", "Ta", "Ta", "Ta", "Ta", "Ta", "Ta", "Ta", "N", "N", "N", "N", "N", "N", "N", "N", "N", "N", "N", "Ta", "Ta", "Ta", "Ta", "Ta", "Ta", "Ta", "Ta", "Ta", "Ta", "Ta", "N", "N", "N", "N", "N", "N", "N", "N", "N", "N", "N", "Al", "Al", "Al", "Al", "Al", "Al", "Al", "Ni", "Ni", "Ni", "Ni", "Ni", "Ni", "Ni", "Al", "Al", "Al", "Al", "Al", "Al", "Al", "Ni", "Ni", "Ni", "Ni", "Ni", "Ni", "Ni", "Al", "Al", "Al", "Al", "Al", "Al", "Al", "Ni", "Ni", "Ni", "Ni", "Ni", "Ni", "Ni", "Al", "Al", "Al", "Al", "Al", "Al", "Al", "Ni", "Ni", "Ni", "Ni", "Ni", "Ni", "Ni"], "positions_angstrom": [[7.342, 12.622, 12.36], [5.859, 10.195, 12.369], [8.793, 10.119, 12.369], [4.39, 7.621, 12.408], [7.288, 7.634, 12.316], [2.948, 5.038, 12.38], [5.899, 5.082, 12.328], [1.448, 2.551, 12.349], [4.388, 2.56, 12.375], [0.033, -0.017, 12.402], [2.89, -0.008, 12.4], [4.384, 10.993, 10.898], [7.323, 5.927, 10.905], [5.852, 8.48, 10.919], [5.868, 3.378, 10.923], [4.394, 5.91, 10.93], [4.376, 0.849, 10.932], [2.928, 3.374, 10.918], [8.801, 13.524, 10.936], [1.464, 0.85, 10.924], [7.326, 10.99, 10.904], [5.864, 13.521, 10.932], [7.328, 12.688, 9.489], [5.856, 10.151, 9.482], [8.79, 10.151, 9.486], [4.393, 7.612, 9.496], [7.322, 7.614, 9.475], [2.93, 5.072, 9.49], [5.858, 5.071, 9.481], [1.46, 2.537, 9.488], [4.393, 2.534, 9.49], [0.001, -0.001, 9.496], [2.929, -0.001, 9.496], [4.395, 10.995, 8.089], [7.325, 5.92, 8.089], [5.86, 8.458, 8.089], [5.86, 3.383, 8.089], [4.395, 5.92, 8.089], [4.395, 0.846, 8.089], [2.93, 3.383, 8.089], [2.93, -1.692, 8.089], [1.465, 0.846, 8.089], [7.325, 10.995, 8.089], [5.86, 13.532, 8.089], [7.325, 12.686, 6.539], [5.86, 10.149, 6.539], [8.79, 10.149, 6.539], [4.395, 7.612, 6.539], [7.325, 7.612, 6.539], [2.93, 5.074, 6.539], [5.86, 5.074, 6.539], [1.465, 2.537, 6.539], [4.395, 2.537, 6.539], [0.0, -0.0, 6.539], [2.93, -0.0, 6.539], [4.396, 10.995, 5.5], [7.326, 5.921, 5.5], [5.861, 8.458, 5.5], [5.861, 3.384, 5.5], [4.396, 5.921, 5.5], [4.396, 0.846, 5.5], [2.931, 3.384, 5.5], [2.931, -1.691, 5.5], [1.466, 0.846, 5.5], [7.326, 10.995, 5.5], [5.861, 13.533, 5.5], [11.547, 13.983, 14.725], [11.855, 11.426, 14.726], [15.82, 14.438, 14.67], [14.613, 20.288, 15.012], [14.797, 17.518, 14.671], [14.479, 23.118, 14.658], [17.856, 23.617, 14.673], [14.0, 12.897, 14.697], [9.409, 12.555, 14.707], [13.391, 15.524, 14.591], [16.869, 19.03, 14.596], [12.636, 19.053, 14.517], [16.55, 21.516, 14.49], [15.88, 25.136, 14.614], [13.542, 14.293, 16.701], [13.89, 11.444, 16.704], [13.071, 17.24, 16.703], [16.656, 20.475, 16.718], [12.602, 20.145, 16.724], [16.19, 23.387, 16.701], [15.709, 26.349, 16.702], [11.692, 12.708, 16.776], [17.887, 25.082, 16.705], [11.364, 15.556, 16.716], [14.852, 18.827, 16.816], [15.253, 15.966, 16.627], [14.413, 21.795, 16.805], [18.405, 22.118, 16.618], [11.488, 14.151, 18.71], [11.906, 11.251, 18.71], [15.464, 14.513, 18.71], [14.627, 20.313, 18.71], [15.045, 17.413, 18.71], [14.208, 23.212, 18.71], [18.184, 23.575, 18.71], [13.685, 12.882, 18.71], [9.709, 12.52, 18.71], [13.267, 15.782, 18.71], [16.824, 19.044, 18.71], [12.848, 18.682, 18.71], [16.406, 21.944, 18.71], [15.987, 24.844, 18.71], [13.476, 14.332, 20.73], [13.894, 11.432, 20.73], [13.057, 17.232, 20.73], [16.615, 20.494, 20.73], [12.639, 20.132, 20.73], [16.196, 23.394, 20.73], [15.778, 26.294, 20.73], [11.697, 12.701, 20.73], [17.975, 25.025, 20.73], [11.278, 15.601, 20.73], [14.836, 18.863, 20.73], [15.255, 15.963, 20.73], [14.418, 21.763, 20.73], [18.394, 22.125, 20.73]]}, "work_of_adhesion_is_capped": "The calculated work to part is larger than the metal's own work of cohesion, so the work of adhesion is the latter. The work to part is the interface's, and a margin of under about 0.1 J/m² doesn't settle which would break first.", "run_times": ["search of a film's placings with PET-MAD (122 atoms): 87 s on 16 vCPUs (AMD EPYC).", "r²SCAN+rVV10 relaxation of a slab, 5 runs (56 to 122 atoms): 53 to 560 s each on 16 vCPUs (AMD EPYC, Intel Xeon)."]}